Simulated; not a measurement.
{"formula": "Fe3Si", "space_group": "Fm-3m", "property": "relaxed structure and ground state", "method": {"name": "r²SCAN+D4", "program": "dft", "in_general": "The crystal is relaxed with density functional theory in a plane-wave PAW code, using r²SCAN+D4, with spin. That is r²SCAN, a meta-GGA functional, with the D4 correction for dispersion forces. DFT starts from a learned potential's guess (PET-MAD or PET-OMat) where that lies near the starting structure, and from the starting structure too where the guess goes far. A few collinear magnetic orders are tried wherever a moment survives, and the relaxation keeps the starting symmetry unless such an order lowers it. All this is at 0 K, for perfectly ordered crystals, without zero-point energy, spin–orbit coupling or a Hubbard U. D4 adds an attraction between pairs of atoms, whose strength goes by their elements, their numbers of neighbours and their estimated charges, and a term for triples. For many elements the pairs' strength can change abruptly with the number of neighbours, which put steps of up to 40 meV per atom in the energies of their measured crystals as we scaled the cells. Such steps turned up with Be, Na, Mg, K, Ca, Cr, Mn, Fe, Co, Ni, Rb, Sr, Tc, Ru, Pd, In, Sn, Cs, Ba, Eu, Re, Os, Tl and Pb, though seldom with some of them. Smaller ones, of up to about 7 meV per atom, also turned up with some of the other elements, most often Mo and W.", "caveats": ["In our tests, without D4, r²SCAN made most magnetic metals' net moments too large, a few by over half. A weak moment can be several times too large, and even a large one may not be real.", "r²SCAN puts the magnetic metals Cr, Fe and Co too low in energy beside many of their compounds, so one that has been made can seem unstable, most of all where that element is among its competing phases. In our tests, the formation energies of CoSb, Co₂P, Zr₂Co, HfCo₂, FeGe, FeSi and Cr₃Si lay about 0.1 to 0.2 eV per atom above measured ones, but those of Pt's alloys with Cr or Fe (CrPt₃, FePt, FePt₃ and Fe₃Pt) lay about as far below."]}, "notes": ["r²SCAN puts the magnetic metals Cr, Fe and Co too low in energy beside many of their compounds, so one that has been made can seem unstable, most of all where that element is among its competing phases. In our tests, the formation energies of CoSb, Co₂P, Zr₂Co, HfCo₂, FeGe, FeSi and Cr₃Si lay about 0.1 to 0.2 eV per atom above measured ones, but those of Pt's alloys with Cr or Fe (CrPt₃, FePt, FePt₃ and Fe₃Pt) lay about as far below.", "In our tests, without D4, r²SCAN made most magnetic metals' net moments too large, a few by over half. A weak moment can be several times too large, and even a large one may not be real.", "The dispersion term of r²SCAN+D4 can change abruptly with an atom's number of neighbours. As we scaled measured crystals' cells, this put steps of up to 39 meV per atom in the energies of some with Fe. We didn't check this crystal or its elements' references for such a step. One could make its cell and energy wrong."], "structure": {"cell": {"a": 5.604}, "sites": [["Fe", "4a", 0, 0, 0], ["Fe", "8c", 0.25, 0.25, 0.25], ["Si", "4b", 0.5, 0.5, 0.5]], "relaxed_in": "r²SCAN+D4", "starting_structure": "a measured one from the Crystallography Open Database", "before_relaxation": {"space_group": "Fm-3m", "cell": {"a": 5.662}, "sites": [["Fe", "4a", 0, 0, 0], ["Fe", "8c", 0.25, 0.25, 0.25], ["Si", "4b", 0.5, 0.5, 0.5]]}}, "values": {"volume_Å3_per_atom": 11.0, "density_g_per_cm3": 7.38, "formation_energy_eV_per_atom": -0.228, "band_gap_eV": 0.0, "magnetic_order": "ferromagnetic", "net_spin_moment_μB_per_formula_unit": 6.48, "largest_atomic_spin_moment_μB": 2.64}, "measured": ["Measured at an unlisted temperature: a = 5.662 Å (Buschow et al., Journal of Magnetism and Magnetic Materials, 1983; COD 9015475). The relaxed volume is 3.0% smaller."], "notes_on_the_results": {"notes": ["Relaxed Fe₃Si: space group Fm-3m, 4 atoms in the primitive cell, 11.00 Å³ per atom, 7.38 g/cm³", "Neighbours: Fe1 has 8 Fe at 2.43 Å and 6 Si at 2.80 Å. Fe2 has 10 Fe (4 at 2.43 and 6 at 2.80 Å) and 4 Si at 2.43 Å. Si has 14 Fe (8 at 2.43 and 6 at 2.80 Å). The shortest Si–Si distance is 3.96 Å.", "Formation energy: −0.228 eV per atom, from ferromagnetic bcc Fe (space group Im-3m) and Si (space group Fd-3m).", "Magnetism: ferromagnetic, with a net moment of 6.48 μB per formula unit (μ₀M = 1.717 T). The moments within atomic spheres, whose radii are about 0.4 of each atom's shortest bond and so grow with it, are Fe1 2.64, Fe2 2.11, Si −0.09 μB.", "This is the lowest state found from 14 collinear starts. On the structure relaxed from parallel spins, rougher runs with fewer k-points give the states these energies in meV per Fe, by the share of pairs that are opposed: parallel, 0; 1/4 of Fe1–Fe2 at 2.43 Å and 1/3 of Fe2–Fe2 at 2.80 Å, +79; 1/4 of Fe1–Fe2 at 2.43 Å and half of Fe2–Fe2 at 2.80 Å, +82; all of Fe1–Fe2 at 2.43 Å and none of Fe2–Fe2 at 2.80 Å (1.6 to 2.0 μB on Fe), +412. With each relaxed and with the full k-points, the best other state of short period lies 77 meV per Fe higher. An order that turns over less often, as with two layers up and two down, or unevenly, as with one spin in four, lies closer to parallel spins, at +61 meV per Fe with the full k-points, but isn't counted as the best other state. The list leaves out further states, from +151 up.", "Band gap (r²SCAN+D4): none, so it is a metal. The density of states at the Fermi level, averaged over about 0.1 eV, is 0.68 per eV per atom. Its spin polarisation is 38%, in favour of the minority spin."]}, "run_times": {"this_calculation": ["r²SCAN+D4 single point, 16 runs: from 2 s (4 atoms, 9×9×9 k-mesh, light settings) to 2.5 min (8 atoms, 512 k-points, spin-polarised, light settings) on 4 vCPUs, summing to 5.9 min.", "r²SCAN+D4 single point, 4 runs (spin-polarised): from 7 s (8 atoms, 1,323 k-points) to 22 s (16 atoms, 490 k-points) on 16 vCPUs (AMD EPYC), summing to 50 s.", "r²SCAN+D4 relaxation (4 atoms, 1,024 k-points, spin-polarised, 6 steps): 26 s on 4 vCPUs (AMD EPYC).", "r²SCAN+D4 relaxation, 5 runs (spin-polarised): from 15 s (4 atoms, 17×17×17 k-mesh, 4 steps) to 2.0 min (16 atoms, 210 k-points, 8 steps) on 16 vCPUs, summing to 3.9 min.", "r²SCAN+D4 single point with band energies (4 atoms, 17×17×17 k-mesh, bands at 177 k-points, spin-polarised): 20 s on 4 vCPUs (AMD EPYC).", "Together these used 1.7 vCPU-hours."]}}